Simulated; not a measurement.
{"formula": "Ta6WRu3", "space_group": "P2_1/m", "property": "Mössbauer parameters", "of": {"nucleus": "99Ru"}, "method": {"name": "r²SCAN", "program": "dft", "known_error": "In our tests its isomer shifts missed 11 measured ones by 0.06 mm/s on average, of a range of 1.9."}, "notes": ["The parameters are for atoms at rest. Velocities are for the γ ray of 89.4 keV. The coupling is eQVzz, for the excited level's tabulated quadrupole moment Q of +231 mb (Stone, IAEA, INDC(NDS)-0833, 2021). A site's number counts its element's sites in the structure's order.", "The isomer shift is against Ru metal, from the density at the nucleus by a straight line that is fitted to the measured shifts of 11 sites. Four of those are complex ions, which we calculated in salts of our own choice. We haven't compared this nucleus's calculated couplings with measured ones.", "Spin–orbit coupling is left out, which can move the gradients at and beside Ta and W. In our tests it moved some heavy elements' by next to nothing, and Bi's in Bi₂Se₃ by over half."], "values": {"sites": {"Ru1": {"isomer_shift_mm_per_s": -0.04, "quadrupole_coupling_mm_per_s": -0.23, "Vzz_1e21_V_per_m2": -3.01, "asymmetry": 0.05, "Vzz_axis": "at 56° to its shortest bond (to Ta)"}, "Ru2": {"isomer_shift_mm_per_s": -0.01, "quadrupole_coupling_mm_per_s": -0.09, "Vzz_1e21_V_per_m2": -1.2, "asymmetry": 0.03, "Vzz_axis": "at 80° to its shortest bond (to Ta)"}, "Ru3": {"isomer_shift_mm_per_s": -0.04, "quadrupole_coupling_mm_per_s": -0.53, "Vzz_1e21_V_per_m2": -6.78, "asymmetry": 0.04, "Vzz_axis": "at 56° to its shortest bond (to Ta)"}}, "mean_isomer_shift_mm_per_s": -0.03}, "structure": {"cell": {"a": 7.837, "b": 4.505, "c": 9.594, "beta": 105.67}, "sites": [["Ta", "2e", 0.0486, 0.25, 0.3999], ["Ta", "2e", 0.2515, 0.25, 1.0002], ["Ta", "2e", 0.3478, 0.25, 0.3028], ["Ta", "2e", 0.4478, 0.25, 0.6008], ["Ta", "2e", 0.6502, 0.25, 0.1993], ["Ta", "2e", 0.8511, 0.25, 0.8007], ["W", "2e", 0.5493, 0.25, 0.8986], ["Ru", "2e", 0.1447, 0.25, 0.6987], ["Ru", "2e", 0.7581, 0.25, 0.4974], ["Ru", "2e", 0.9494, 0.25, 0.1008]], "relaxed_in": "r²SCAN", "starting_structure": "a calculated one from the Alexandria database"}, "ground_state": {"method": "r²SCAN", "program": "dft", "energy_above_hull_meV_per_atom": 10, "magnetic_order": "none"}, "notes_on_the_results": {"notes": ["At Ru1, a coarser mesh of k-points changes the quadrupole coupling by 0.01 mm/s.", "At Ru2, a coarser mesh of k-points changes the quadrupole coupling by 0.01 mm/s.", "By Löwdin's projections, Ru1's d orbitals hold 7.33 electrons, and dxy + dx²−y² − (dxz + dyz)/2 − dz² is +0.01, with z along the axis of Vzz; Ru2's d orbitals hold 7.28 electrons, and dxy + dx²−y² − (dxz + dyz)/2 − dz² is −0.01, with z along the axis of Vzz; Ru3's d orbitals hold 7.32 electrons, and dxy + dx²−y² − (dxz + dyz)/2 − dz² is +0.01, with z along the axis of Vzz. These counts move charge from anions to cations, so they compare only between sites with like neighbours, and to about 0.03 electron. A positive imbalance makes Vzz more positive, but uneven p orbitals, which aren't counted, often outweigh it."]}, "run_times": {"this_property": ["r²SCAN single point with electric field gradients, 2 runs (20 atoms): 40 s (280 k-points) and 70 s (576 k-points) on 16 vCPUs (Intel Xeon).", "r²SCAN single point (20 atoms, 280 k-points): 55 s on 16 vCPUs (Intel Xeon).", "Together these used 44 vCPU-minutes."]}}